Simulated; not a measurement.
{"property": "core-level binding energies and their shifts (XPS)", "surface": "Si(111), with one Cl on each top Si atom", "species": "RuO4 (ruthenium tetroxide), after a reaction on the surface. It is split into ClO2Ru (with Cl from the slab, bonded to the surface's Si) and 2 × O (bonded to the surface's Si). Within the adsorbate 2 Ru–O bonds opened. Within the slab 1 Si–Cl bond opened.", "structure_from": "r²SCAN+rVV10 in our DFT code relaxed it, after a search with a learned potential. That search was for the whole adsorbate and met this product on the way, so other products may lie lower, and the barrier to it wasn't calculated. In that functional it lies at -5.14 eV from the clean slab and the free adsorbate.", "series": ["Core levels of the products of the adsorption of RuO4 on Si(111), changing how the surface is ended"], "slab": "The slab was cut from the bulk crystal, with 3 bilayers and an H-capped back. The lowest bilayer and its H are held. Here its cell has 54 Si, 9 H, 9 Cl, Ru and 4 O in all, on 1.15 nm², which makes 0.87 of the added species per nm².", "definition": "A binding energy is the energy that takes one electron out of that atom's core shell, with the other electrons relaxed and the nuclei held, as in the main line of an X-ray photoelectron spectrum (XPS). It counts from the clean face's vacuum level, with the substrate's own lines held where they are on the clean face, as spectra are aligned in practice. A measured spectrum counts from the sample's Fermi level, and so lies several eV lower, so it's the distances between the lines here, the substrate's included, that compare with one. A shift is this line less the other, so that a positive one is a higher binding energy. Its initial-state part is the change in the depth of the shell's Kohn–Sham level without a hole, and its final-state part is the rest, which is negative where the hole is better screened. Satellites, multiplets and vibrations are left out.", "method": "Plane-wave PAW DFT in VASP 6.6.1, in r²SCAN, HSE06 and PBEsol, all on that one structure, with a cutoff of 450 eV, real-space projectors, Gaussian smearing of 0.05 eV, a shifted 2×2 mesh, and the Coulomb kernel cut off across the vacuum. The PAW files are Si_GW, H, Cl_GW, Ru and O. Each energy is the difference of two self-consistent total energies, with and without the hole (ΔSCF). The hole is spherical and has no spin, and the rest of the core is frozen. The runs have no spin. The electron leaves the slab. Our own classical correction turns the thin slab, with a hole in every cell, into a thick solid with one hole. It treats the hole as a charge in a layered dielectric (after Komsa and Pasquarello, Phys. Rev. Lett. 110, 095505, 2013), whose permittivity is the slab's own answer to a field in r²SCAN. With a hole the bands' fillings are held, with few or no empty bands, so VASP's warnings of too few bands and of their order are expected. The energy is minimised until a step gains under 3 meV, or for at most 16 steps (twice, if those still gain over 30), in PBEsol from the ground state's orbitals, and then in each other functional from the last one's. That aims at the state which grows out of the ground state, though where the hole pulls an empty level down, electrons can drift into it. HSE06 took one point of that mesh, plus r²SCAN's change from there to the whole mesh. Charges are Bader's, from critic2, and count the hole's own. They're only a rough guide to a shift, since a hole makes its atom's basin swell, and the border between two atoms of one element moves easily. So a species' gain of Bader electrons overstates what the hole draws from the slab, most of all where its atom is bonded to the surface. A bond here is a distance within about 0.4 Å of the sum of two covalent radii.", "scale": "The calculation gives only differences, so each functional is made to match one measured line of each element, which no shift depends on: Ru 3d5/2 at 280 eV from the Fermi level in ruthenium (as given by the X-Ray Data Booklet), with HSE06 made to match r²SCAN on RuCp2 gas instead; O 1s at 539.9 eV in H2O gas (as given by Ozaki et al., 2016); Si 2p3/2 at 107.1 eV in SiH4 gas (our estimate from the 107.3 eV that Ozaki et al., 2016 give for Si 2p, which we take for the doublet's centre); Cl 2p3/2 at 207.39 eV in HCl gas (as given by Beach, 1985). ", "known_errors": "Our lab check was on bare and ended faces of Si, Ge, diamond and SiC, small organic molecules on Si and Ge, and bare III–V faces. r²SCAN missed 31 measured shifts between two lines of one element in one sample by 0.12 eV on average, or 25% of their mean size (HSE06 by 0.12 eV and PBEsol by 0.14 eV), and by 0.6 at most, and had the right sign in 24 of the 25 of 0.2 eV or more. It missed 6 distances between lines of unlike elements by 0.17 eV on average, or 0.06% (HSE06 by 0.16 eV and PBEsol by 0.24 eV), and by 0.3 at most. In a change of those from one species or surface to another it missed by 0.23 eV, or 25% of the changes' mean size. That met our own marks. It had no case like this one, with such a species on this sort of substrate, so these values' errors may be larger. A transition metal's own line in a compound is less sure: r²SCAN missed 6 measured shifts of Ti, Cr, Fe and Co between gases by 0.45 eV on average, or 18% (HSE06 by 0.30 eV). The scale of Ru is set in a metallic crystal, and carries over to other materials less well. On such scales r²SCAN's binding energies of gases were off from measurements by -0.1 to +0.1 eV for Sn, -1.2 to -0.3 eV for Ti, -1.1 to -0.3 eV for Cr, +0.3 to +0.4 eV for Fe and +0.2 to +0.9 eV for Co (at most 0.3%), and no other element was tested. A distance between such a line and another element's has that error too, and shifts between like compounds should be surer. On the molecules by which we chose the PAW files, r²SCAN's shifts differed on average from those of all-electron PySCF, whose whole core relaxes, by 0.34 eV for Ru (5%; 3 molecules; 0.07 eV in the final-state part alone), 0.03 eV for O (2%; 8 molecules; 0.05 eV in the final-state part alone), 0.18 eV for Si (7%; 6 molecules; 0.11 eV in the final-state part alone) and 0.09 eV for Cl (3%; 7 molecules; 0.03 eV in the final-state part alone). In tests on a few insulators and semiconductors, a line moved by 0.03 eV on average and 0.16 at most with the holes twice as far apart, at the same coverage (21 holes, in PBEsol); by 0.03 eV on average and 0.10 at most with a thicker slab (9 holes, in PBEsol); by 0.01 eV on average and 0.08 at most with a finer k-mesh (15 holes, in PBEsol); by 0.03 eV on average and 0.13 at most with a cutoff of 600 eV and exact projectors (9 holes, in r²SCAN). No shift of a surface species from a free molecule was checked against measurements, and such a one also has the error of the face's vacuum level. The lines are for this coverage, and include the field of the species in the other cells. In three PBEsol tests outside metals, a quarter of the coverage moved a line by 0.14 to 0.37 eV, or 14 to 27% of the species' change to the vacuum level. A line also depends on its structure: bonds 0.02 Å shorter moved one molecule's Hf 4f by 0.22 eV.", "substrate": {"about": "Its own lines are of a hole on one atom near the clean slab's middle, which is only 6 Å under its outermost atoms, moved by their initial-state shifts to the mean of that element's atoms there.", "binding_energy_eV": {"Si 2p3/2": {"r²SCAN": 105.07, "HSE06": 105.23, "PBEsol": 105.14}}, "electronic_permittivity_in_the_slab's_middle_in_r²SCAN": 11.2, "change_of_the_vacuum_level_from_the_clean_face's_in_r²SCAN_eV": 0.22}, "lines": [{"line": "Ru 3d5/2", "atom": "Ru1", "which_is": "Ru in O2Ru, bonded to 2 O, and to Cl of the surface", "atoms_like_it_with_itself": 1, "bond_lengths_ang": {"O": [1.61, 1.88], "surface Cl": [2.21]}, "height_over_the_clean_face's_outermost_heavy_atom_ang": 1.5, "doubt": "Its energy was slow to settle, probably as electrons drifted into a level that the hole pulls down. So every functional's value may include some or all of that transfer, and a measured line may be split, or lie higher. The functionals differ by over 1 eV, which is far more than usual.", "binding_energy_eV": {"r²SCAN": 287.74, "HSE06": 288.43, "PBEsol": 287.25}, "shifts": [{"from": "free RuO4's Ru bonded to 4 O", "eV": {"r²SCAN": -7.91, "HSE06": -7.78, "PBEsol": -7.59}, "initial-state_part_in_r²SCAN_eV": -4.49, "final-state_part_in_r²SCAN_eV": -3.42}], "in_r²SCAN": {"bader_charge_without_and_with_the_hole_e": [1.38, 1.1], "species'_gain_of_bader_electrons_with_the_hole": 0.96, "correction_for_the_hole's_images_already_included_eV": 2.58}}, {"line": "O 1s", "atom": "O2", "which_is": "O, bonded to 2 Si of the surface", "atoms_like_it_with_itself": 2, "bond_lengths_ang": {"surface Si": [1.61, 1.67]}, "height_over_the_clean_face's_outermost_heavy_atom_ang": -1.6, "binding_energy_eV": {"r²SCAN": 536.69, "HSE06": 536.68, "PBEsol": 536.69}, "shifts": [{"from": "free RuO4's O bonded to Ru", "eV": {"r²SCAN": -2.62, "HSE06": -2.7, "PBEsol": -2.72}, "initial-state_part_in_r²SCAN_eV": -1.58, "final-state_part_in_r²SCAN_eV": -1.04}], "in_r²SCAN": {"bader_charge_without_and_with_the_hole_e": [-1.61, -0.95], "species'_gain_of_bader_electrons_with_the_hole": 0.32, "range_of_the_like_atoms'_initial-state_shifts_from_this_one_eV": [0.0, 0.2], "correction_for_the_hole's_images_already_included_eV": 2.58}}, {"line": "O 1s", "atom": "O3", "which_is": "O in O2Ru, bonded to Ru, and to Si of the surface", "atoms_like_it_with_itself": 1, "bond_lengths_ang": {"Ru": [1.88], "surface Si": [1.6]}, "height_over_the_clean_face's_outermost_heavy_atom_ang": -0.3, "doubt": "Its energy was slow to settle, probably as electrons drifted into a level that the hole pulls down. So every functional's value may include some or all of that transfer, and a measured line may be split, or lie higher. ", "binding_energy_eV": {"r²SCAN": 536.6, "HSE06": 536.56, "PBEsol": 536.63}, "shifts": [{"from": "free RuO4's O bonded to Ru", "eV": {"r²SCAN": -2.72, "HSE06": -2.82, "PBEsol": -2.79}, "initial-state_part_in_r²SCAN_eV": -1.36, "final-state_part_in_r²SCAN_eV": -1.36}], "in_r²SCAN": {"bader_charge_without_and_with_the_hole_e": [-1.32, -0.82], "species'_gain_of_bader_electrons_with_the_hole": 0.38, "correction_for_the_hole's_images_already_included_eV": 2.85}}, {"line": "O 1s", "atom": "O4", "which_is": "O in O2Ru, bonded to Ru", "atoms_like_it_with_itself": 1, "bond_lengths_ang": {"Ru": [1.61]}, "height_over_the_clean_face's_outermost_heavy_atom_ang": 2.5, "doubt": "Its energy was slow to settle, probably as electrons drifted into a level that the hole pulls down. So every functional's value may include some or all of that transfer, and a measured line may be split, or lie higher. ", "binding_energy_eV": {"r²SCAN": 536.88, "HSE06": 537.16, "PBEsol": 537.1}, "shifts": [{"from": "free RuO4's O bonded to Ru", "eV": {"r²SCAN": -2.44, "HSE06": -2.22, "PBEsol": -2.31}, "initial-state_part_in_r²SCAN_eV": 0.23, "final-state_part_in_r²SCAN_eV": -2.67}], "in_r²SCAN": {"bader_charge_without_and_with_the_hole_e": [-0.52, -0.38], "species'_gain_of_bader_electrons_with_the_hole": 0.78, "correction_for_the_hole's_images_already_included_eV": 2.72}}, {"line": "Si 2p3/2", "atom": "Si5", "which_is": "surface Si bonded to Si, and to 3 O of the species", "atoms_like_it_with_itself": 1, "bond_lengths_ang": {"Si": [2.29], "species O": [1.6, 1.61, 1.63]}, "height_over_the_clean_face's_outermost_heavy_atom_ang": -1.7, "binding_energy_eV": {"r²SCAN": 106.71, "HSE06": 106.78, "PBEsol": 106.55}, "shifts": [{"from": "the substrate's own line", "eV": {"r²SCAN": 1.64, "HSE06": 1.55, "PBEsol": 1.41}, "initial-state_part_in_r²SCAN_eV": 0.56, "final-state_part_in_r²SCAN_eV": 1.08}], "in_r²SCAN": {"bader_charge_without_and_with_the_hole_e": [2.36, 2.13], "correction_for_the_hole's_images_already_included_eV": 2.63}}, {"line": "Cl 2p3/2", "atom": "Cl6", "which_is": "surface Cl bonded to Ru of the species", "atoms_like_it_with_itself": 1, "bond_lengths_ang": {"species Ru": [2.21]}, "height_over_the_clean_face's_outermost_heavy_atom_ang": 2.3, "doubt": "Its energy was slow to settle, probably as electrons drifted into a level that the hole pulls down. So every functional's value may include some or all of that transfer, and a measured line may be split, or lie higher. ", "binding_energy_eV": {"r²SCAN": 203.88, "HSE06": 203.94, "PBEsol": 203.89}, "in_r²SCAN": {"bader_charge_without_and_with_the_hole_e": [-0.38, 0.14], "correction_for_the_hole's_images_already_included_eV": 3.12}}, {"line": "Si 2p3/2", "atom": "Si7", "which_is": "surface Si bonded to 3 Si, and to O of the species", "atoms_like_it_with_itself": 2, "bond_lengths_ang": {"Si": [2.31, 2.32, 2.32], "species O": [1.64]}, "height_over_the_clean_face's_outermost_heavy_atom_ang": -3.0, "binding_energy_eV": {"r²SCAN": 105.55, "HSE06": 105.71, "PBEsol": 105.54}, "shifts": [{"from": "the substrate's own line", "eV": {"r²SCAN": 0.49, "HSE06": 0.48, "PBEsol": 0.4}, "initial-state_part_in_r²SCAN_eV": 0.13, "final-state_part_in_r²SCAN_eV": 0.36}], "in_r²SCAN": {"bader_charge_without_and_with_the_hole_e": [0.87, -0.4], "range_of_the_like_atoms'_initial-state_shifts_from_this_one_eV": [0.0, 0.12], "correction_for_the_hole's_images_already_included_eV": 2.52}}], "agreement_of_the_functionals": {"shifts_whose_sign_they_agree_on": 6, "shifts_whose_sign_they_disagree_on": 0, "their_mean_span": "0.17 eV, or 6% of the shifts' mean size"}, "clean_face's_top_atoms'_binding_energies_in_r²SCAN_eV": ["Cl bonded to Si, 0.0 Å deep: 204.47", "Si bonded to Cl and 3 Si, 2.1 Å deep: 105.86", "Si bonded to 4 Si, 2.8 Å deep: 104.90"], "structure": {"about": "In Å, with z along the outward normal. The atoms with lines are numbered, and the rest of the species and the slab's nearest atoms follow.", "cell_ang": [[11.531, 0.0, 0.0], [-5.766, 9.986, 0.0], [0.0, 0.0, 24.0]], "atoms": ["Ru1 0.00 0.00 0.00", "O2 -1.30 2.40 -3.06", "O3 0.27 0.60 -1.76", "O4 -0.01 -1.25 1.02", "Si5 -0.17 1.25 -3.15", "Cl6 -0.77 1.90 0.83", "Si7 -0.63 -1.35 -4.45", "O -1.02 0.20 -4.08", "Si -2.56 2.47 -4.15", "Si 1.57 2.17 -4.31", "Si 1.36 -2.11 -3.54", "Si -0.50 -1.26 -6.76", "Si -2.49 -2.40 -3.55", "Si -2.63 4.69 -3.53", "Cl 1.36 -2.25 -1.46", "Cl -2.61 4.73 -1.47", "Cl 3.50 1.09 -1.46", "Si -4.29 1.07 -3.49", "Si 1.33 4.35 -3.53", "Si -2.38 2.17 -6.54", "Si -0.56 5.52 -4.30", "Si -4.51 5.70 -4.35", "Cl -2.39 -2.28 -1.49", "Si -4.33 -1.14 -4.30"]}, "run_times": ["the ground state of a slab in VASP, in PBEsol and then r²SCAN, with its answer to a field (77 atoms): 639 s on 16 vCPUs (Intel Xeon).", "the ground state of a slab in VASP, in PBEsol and then r²SCAN and then HSE06 (77 atoms): 764 s on 16 vCPUs (AMD EPYC).", "a core hole of a slab in VASP, in PBEsol and then r²SCAN, 7 runs (77 atoms): 279 to 527 s each on 16 vCPUs (AMD EPYC, Intel Xeon).", "a core hole of a slab in VASP, in PBEsol and then r²SCAN and then HSE06, 7 runs (77 atoms): 395 to 826 s each on 16 vCPUs (AMD EPYC, Intel Xeon)."]}